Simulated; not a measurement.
{"formula": "LiRuAs", "space_group": "P4/nmm", "property": "plasma frequency and Fermi velocity", "method": {"name": "r²SCAN", "program": "The DFT code and BoltzTraP2 26.3.1", "known_error": "In our tests on 28 metals, its plasma frequencies missed the measured ones by 13% in the median and were mostly too high, most of all in the magnets Fe and FeSn, at 1.7 and 2.6 times the measured."}, "notes": ["BoltzTraP2 interpolated the bands from 196 irreducible k-points. The sums over the Fermi surface are at 300 K, without spin–orbit coupling. The plasma frequency is Drude's, unscreened. All electrons are taken to have one mean free path λ, which isn't calculated. Correlations that make electrons heavier are left out."], "values": {"plasma_frequency_eV": 3.14, "rms_fermi_velocity_1e5_m_per_s": 4.45, "resistivity_times_mean_free_path_1e-16_ohm_m2": 23.2, "lowest_plasma_frequency_eV": 1.02, "highest_plasma_frequency_eV": 3.78, "resistivity_times_mean_free_path_along_best_axis_1e-16_ohm_m2": 16.0, "resistivity_times_mean_free_path_along_worst_axis_1e-16_ohm_m2": 242}, "structure": {"origin_choice": 2, "cell": {"a": 4.031, "c": 6.055}, "sites": [["Li", "2c", 0.25, 0.25, 0.3329], ["Ru", "2a", 0.75, 0.25, 0], ["As", "2c", 0.25, 0.25, 0.7742]], "relaxed_in": "r²SCAN", "starting_structure": "a calculated one, made by putting other elements into a structure from the Materials Project or the Crystallography Open Database and relaxing it with the learned potential PET-OMat"}, "ground_state": {"method": "r²SCAN", "program": "dft", "energy_above_hull_meV_per_atom": 0, "magnetic_order": "none"}, "notes_on_the_results": {"notes": ["The plasma frequency is 3.78 eV in the ab plane and 1.02 along c, with a root mean square of 3.14. On their own k-mesh, these sums have 0.31 states per eV and atom at the Fermi level.", "The resistivity times λ is 16.0 × 10⁻¹⁶ Ω m² in the ab plane and 242 along c, with a harmonic mean of 23.2."]}, "run_times": {"this_property": ["r²SCAN single point with band energies, 3 runs (6 atoms, 490 k-points): from 6 s (bands at 84 k-points) to 9 s (bands at 320 k-points) on 4 vCPUs (AMD EPYC), summing to 21 s.", "BoltzTraP2, band interpolation and Boltzmann transport, 2 runs (6 atoms, 6 bands): 4 s (84 irreducible k-points) and 4 s (196 irreducible k-points) on 4 vCPUs (AMD EPYC).", "Together these used 1.9 vCPU-minutes."]}}